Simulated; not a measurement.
{"about": "The threshold displacement energy is the least kinetic energy that one atom of a crystal has to be given for a defect to be left behind. It decides which ions and electrons damage the crystal in plasma etching, ion implantation and electron microscopy, and it depends strongly on the direction of the kick. This record gathers one atom's thresholds in all the directions that were calculated. Simulators of implantation and radiation damage take the mean over directions. The damage may be among any of the crystal's elements, and not only the struck one.", "case": "P, bonded to 4 In, in InP (zinc blende structure)", "method": "Born–Oppenheimer molecular dynamics in r²SCAN, in VASP (plane waves to 300 eV, the PAW files In_d_GW, P, one mean-value k-point, no spin, and Gaussian smearing of 0.1 eV), in a cell of 144 atoms at the lattice constants of r²SCAN. One atom of the relaxed crystal is given the kick, and our own velocity Verlet integrator moves the atoms on VASP's forces. Friction on the half of the atoms that lie farthest from the kick stands in for the rest of the crystal. A trajectory ends once every atom is back on a site of its own element, though not necessarily its first one, or once the damage has stopped changing. What is left is then relaxed, and counts as damage if an atom is still out of place and the cell lies over 0.5 eV above the perfect one. The kick is raised in strides of 20%, or more while no atom gets far, and the first stride that leaves damage is halved. Where an atom first went over 1.8 bonds and came back, at under two thirds of the threshold, the kicks 9.5% on either side are tried too.", "limits": "The nuclei are classical and start at rest, with no thermal or zero-point motion, which would blur the threshold. The electrons stay in their lowest state without spin, so excited states and doping play no part. The cell as a whole is neutral, though a vacancy and an interstitial in it can take opposite charges. Damage counts as lasting if it's still there at the end, however small the barrier to its healing, so much of it may not survive at room temperature. A stronger kick doesn't always leave more damage, and a narrow window of damage can be missed between the kicks that were tried, or below them.", "tests_of_the_method": "The cell's size, the friction and the rules for ending a trajectory were tested without DFT, on 180 thresholds in eight classical models of Si, diamond, SiC, GaN, CdTe, quartz and MgO, against longer runs in cells of about 4,000 atoms with no friction, and with the damage relaxed in both. Of the thresholds for any damage, 60% were the same and 86% within 20%, but 8% differed by over a factor of 1.5, and those for a vacancy and an interstitial did about as well. In the same models a search in steps of 9.5% found a lower window of damage in a tenth of the cases, a median 30% lower. The PAW files' errors at short range are from two free atoms' energy in r²SCAN, in VASP at 400 eV, less that with all electrons, in PySCF. Of 24 relaxed vacancy–interstitial pairs that were drawn at random (in Al2O3, AlN, GaAs, Ge, MgO, Si3N4, SiC, SiGe, SiO2), and run for 0.5 ps at about 250 K, 24 lasted. ", "lab_check": "In tetrahedral semiconductors this method passed its check against measurements. It sets r²SCAN's least threshold for a vacancy and an interstitial, over 10 to 16 directions, against one study's least threshold for each atom, as measured by irradiation with electrons: Si in Si, 10.4 against 12.9 eV (−19%, Loferski and Rappaport, Phys. Rev. 111, 432 (1958)); Ge in Ge, 9.52 against 14.5 eV (−34%, Loferski and Rappaport, Phys. Rev. 111, 432 (1958)); C in diamond, 31.1 against 35 eV (−11%, Phys. Rev. B 14, 3690 (1976)); C in SiC (3C), 18 against 21 eV (−14%, Limoge, C. R. Physique 9, 370 (2008)); As in GaAs, 10.4 against 10 eV (+4%, Barry et al., IEEE Trans. Nucl. Sci. 37, 1726 (1990)); P in InP, 10.4 against 8 eV (+30%, Massarani and Bourgoin, Phys. Rev. B 34, 2470 (1986)); Ga in GaN, 23.7 against 19 eV (+25%, IEEE Trans. Nucl. Sci. (2002)). The median error is 19%, against a pass mark of 25%. Of the 13 pairs whose measured values differ by a factor of 1.5 or more, 11 are in the right order, against a mark of 80%, and the error in their log ratios is 32% of those ratios' size, against a mark of 50%. Our rule for an empty site was changed after InP's first results had been seen. That is 7 of the 14 atoms that were planned, and the rest were left out for their cost and their little use in chips. Indium in InP wasn't among them, as its two measurements disagree (3 to 4 eV, and 6.7), but our 10.4 eV is at least 55% over both, and with 6.7 the pairs' order would just miss its mark. Our damage may be among any element and has to last only a picosecond or less, whereas a measurement is put down to one element, and sees only defects that last far longer.", "crystal_in_r²SCAN": {"name": "InP (zinc blende structure)", "axes_in_which_directions_are_indexed_Å": {"a": [5.902, 0.0, 0.0], "b": [0.0, 5.902, 0.0], "c": [0.0, 0.0, 5.902]}, "volume_per_atom_Å³": 25.7, "masses_Da": {"In": 114.82, "P": 30.97}, "shortest_distance_between_the_supercell's_images_Å": 17.2, "the_struck_atom's_bonds_Å": {"In": [2.56, 2.56, 2.56, 2.56]}, "the_struck_atom's_Bader_charge": -0.93, "mean_Bader_charges": {"In": 0.93, "P": -0.93}}, "threshold_in_r²SCAN_for_any_lasting_damage": {"least_found": {"eV": 8.69, "direction": "about 3° off [1 1 1], 68° from pointing at a bonded neighbour"}, "mean_over_random_directions": {"eV": 15.8, "standard_error_eV": 1.5, "standard_error_as_percent": 9, "directions": 6}}, "threshold_in_r²SCAN_for_a_vacancy_and_an_interstitial": {"least_found": {"eV": 10.4, "direction": "about 3° off [1 0 0], 52° from pointing at a bonded neighbour"}, "mean_over_random_directions": {"eV": 19.1, "standard_error_eV": 2.1, "standard_error_as_percent": 11, "directions": 6}}, "by_direction_in_r²SCAN": [{"direction": "about 3° off [1 0 0], 52° from pointing at a bonded neighbour", "unit_vector": [0.999, 0.005, -0.052], "for_any_lasting_damage_eV": 10.4, "for_a_vacancy_and_an_interstitial_eV": 10.4}, {"direction": "about 3° off [−1 −1 −1], 3° from pointing at a bonded neighbour", "unit_vector": [-0.535, -0.607, -0.587], "for_any_lasting_damage_eV": 16.4, "for_a_vacancy_and_an_interstitial_eV": 16.4, "note": "The site that is emptied is one of In.", "doubts": ["Some of these results are doubtful; see the notes after them."], "notes_on_the_results": {"doubts": ["At 17.2 eV the total energy drifted by +0.9 eV, or 5% of the kick."]}}, {"direction": "about 3° off [1 1 0], 33° from pointing at a bonded neighbour", "unit_vector": [0.73, 0.683, -0.04], "for_any_lasting_damage_eV": 16.4, "for_a_vacancy_and_an_interstitial_eV": 16.4, "doubts": ["Some of these results are doubtful; see the notes after them."], "notes_on_the_results": {"doubts": ["At 15.7 eV the total energy drifted by -0.5 eV, or 3% of the kick."]}}, {"direction": "random direction 1, along [−0.2 −1 −0.57], 29° from pointing at a bonded neighbour", "unit_vector": [-0.171, -0.856, -0.489], "for_any_lasting_damage_eV": 19.7, "for_a_vacancy_and_an_interstitial_eV": 19.7, "note": "In this direction the damage was watched three times as long as in others, since that of one kick had healed, or seemed to change, after the usual time."}, {"direction": "random direction 2, along [−0.08 −1 −0.75], 33° from pointing at a bonded neighbour", "unit_vector": [-0.061, -0.8, -0.597], "for_any_lasting_damage_eV": 15.0, "for_a_vacancy_and_an_interstitial_eV": 16.4, "doubts": ["Some of these results are doubtful; see the notes after them."], "notes_on_the_results": {"doubts": ["At 15.7 eV a site of P is filled only by an atom of In that is 0.52 bonds from it, and could also be called empty, so the threshold for a vacancy may rest on our rule for an empty site."]}}, {"direction": "random direction 3, along [0.32 −0.48 1], 26° from pointing at a bonded neighbour", "unit_vector": [0.275, -0.418, 0.866], "for_any_lasting_damage_eV": 13.7, "for_a_vacancy_and_an_interstitial_eV": 28.4, "doubts": ["Some of these results are doubtful; see the notes after them."], "notes_on_the_results": {"doubts": ["At 14.3 eV the total energy drifted by -0.5 eV, or 4% of the kick.", "At 14.3 eV a site of P is filled only by an atom of In that is 0.50 bonds from it, and could also be called empty, so the threshold for a vacancy may rest on our rule for an empty site.", "At 20.6 eV a site of P is filled only by an atom of In that is 0.52 bonds from it, and could also be called empty, so the threshold for a vacancy may rest on our rule for an empty site.", "The damage at 14.3 eV lies in a narrow window, since the next stronger kick that was tried, 17.2 eV, left none."]}}, {"direction": "random direction 4, along [1 0.08 0.09], 55° from pointing at a bonded neighbour", "unit_vector": [0.992, 0.084, 0.091], "for_any_lasting_damage_eV": 19.7, "for_a_vacancy_and_an_interstitial_eV": 19.7}, {"direction": "random direction 5, along [0.75 0.4 1], 54° from pointing at a bonded neighbour", "unit_vector": [0.57, 0.306, 0.762], "for_any_lasting_damage_eV": 10.4, "for_a_vacancy_and_an_interstitial_eV": 13.7, "doubts": ["Some of these results are doubtful; see the notes after them."], "notes_on_the_results": {"doubts": ["At 10.9 eV the total energy drifted by -0.5 eV, or 5% of the kick.", "At 11.9 eV a site of P is filled only by an atom of In that is 0.51 bonds from it, and could also be called empty, so the threshold for a vacancy may rest on our rule for an empty site."]}}, {"direction": "random direction 6, along [0.17 −1 0.01], 48° from pointing at a bonded neighbour", "unit_vector": [0.166, -0.986, 0.014], "for_any_lasting_damage_eV": 16.4, "for_a_vacancy_and_an_interstitial_eV": 16.4, "note": "In this direction the damage was watched three times as long as in others, since that of one kick had healed, or seemed to change, after the usual time.", "doubts": ["Some of these results are doubtful; see the notes after them."], "notes_on_the_results": {"doubts": ["At 17.2 eV the total energy drifted by -0.8 eV, or 4% of the kick."]}}, {"direction": "about 3° off [1 1 1], 68° from pointing at a bonded neighbour", "unit_vector": [0.613, 0.577, 0.539], "for_any_lasting_damage_eV": 8.69, "for_a_vacancy_and_an_interstitial_eV": "It's between 9.95 and 11.9 eV. A kick of 10.9 eV ended with no empty site, but the search was stopped before that was relaxed, for want of computing time. So this direction has no record of its own, and its runs aren't among those listed.", "note": "In this direction the damage was watched three times as long as in others, since that of one kick had healed, or seemed to change, after the usual time.", "doubts": ["Some of these results are doubtful; see the notes after them."], "notes_on_the_results": {"doubts": ["At 9.09 eV the total energy drifted by -0.6 eV, or 6% of the kick.", "At 11.9 eV the total energy drifted by -1.1 eV, or 9% of the kick.", "At 9.09 eV a site of P is filled only by an atom of In that is 0.51 bonds from it, and could also be called empty, so the threshold for a vacancy may rest on our rule for an empty site.", "At 9.95 eV a site of P is filled only by an atom of In that is 0.51 bonds from it, and could also be called empty, so the threshold for a vacancy may rest on our rule for an empty site."]}}], "structures": {"about": "Lengths are in Å, positions are Cartesian, and atoms are counted from 0.", "primitive_cell": {"symbols": ["In", "P"], "cell": [[0.0, 2.951, 2.951], [2.951, 0.0, 2.951], [2.951, 2.951, 0.0]], "positions": [[5.9021, 2.951, 2.951], [1.4755, 1.4755, 1.4755]]}, "struck_atom_of_the_primitive_cell": 1, "supercell_in_primitive_vectors": [[-5, 2, 2], [-2, 5, -1], [2, 1, -5]], "struck_atom_of_the_supercell": {"number": 1, "starts_at": [16.231, -10.329, -1.476]}}, "run_times": ["a leg of a r²SCAN trajectory in VASP, 259 runs (144 atoms): 602 to 8,674 s each on 32 vCPUs (AMD EPYC, Intel Xeon).", "r²SCAN relaxation after a trajectory, in VASP, 18 runs (144 atoms): 1,060 to 5,588 s each on 32 vCPUs (AMD EPYC, Intel Xeon)."]}